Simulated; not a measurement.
{"formula": "Y3Fe5O12", "space_group": "Ia-3d", "property": "each d shell's own U and V, and the gap and moments with them", "method": {"name": "linear response for U and V, starting from the crystal as relaxed in r²SCAN+U (U = 2.5 eV on Fe)", "program": "dft", "settings": {"element": "Fe"}, "run_in": "PBEsol+U+V", "as_run": ["The DFT code calculated U and V by linear response in PBEsol, in the ground state's magnetic order and with no atom moved, and repeated that until they were self-consistent."], "by_quantity": ["band gap, spin moment of Fe: PBEsol with its own U and V"], "in_general": "U, the repulsion within a d shell, and V, that with the ligands' p shells, come from their occupations' response to shifted levels, self-consistently in PBEsol, on the ground state's structure and magnetic order. A U belongs to its functional and orbitals, here the 2+ ions'. Gaps missed measured ones by 0.7 eV on average. A 3d oxide's valence top can be falsely O p, as in LiCoO₂. The DFT code calculates the states, their responses and each U and V. Our own scripts take means, gaps and orbitals' shares from its outputs, and the middle of any V that it gives only as a range.", "caveats": ["U and V are calculated, but the orbitals on which they act were chosen here partly for giving gaps nearer to some measured ones, perhaps including this crystal's."]}, "notes": ["The DFT code calculated U and V by linear response in PBEsol, in the ground state's magnetic order and with no atom moved, and repeated that until they were self-consistent."], "structure": {"cell": {"a": 12.394}, "sites": [["Y", "24c", 0.125, 0, 0.25], ["Fe", "16a", 0, 0, 0], ["Fe", "24d", 0.375, 0, 0.25], ["O", "96h", 0.0268, 0.0568, 0.6507]], "relaxed_in": "r²SCAN+U (U = 2.5 eV on Fe)", "starting_structure": "a measured one from the Crystallography Open Database"}, "values": {"mean_U_by_linear_response_in_eV": 6.1, "mean_V_to_the_ligands_by_linear_response_in_eV": 1.19, "band_gap_by_PBEsol+U+V_in_eV": 2.7, "largest_moment_of_an_atom_by_PBEsol+U+V_in_μB": 3.91, "d_share_of_the_valence-band_top_by_PBEsol+U+V_in_%": 16}, "notes_on_the_results": {"notes": ["U: Fe1 6.20, Fe2 6.03 and Y 2.81 eV. V: Fe–O 1.28 eV at 1.87 Å and 1.09 eV at 2.02 Å; Y–O 0.73 eV at 2.36 to 2.44 Å.", "Raising the d levels of one Fe atom drives electrons out of its shell at 0.210 per eV with the potential held, and at 0.0970 once the other electrons have responded, on average over the Fe atoms. U is roughly the difference of those two rates' reciprocals.", "Occupations of the natural d orbitals, out of 1: Fe1, 5.76 electrons, majority 0.99 × 5 and minority 0.27 × 2, 0.08 × 3; Fe2, 5.89 electrons, majority 0.99 × 5 and minority 0.24 × 2, 0.19, 0.14, 0.12; Y, 1.23 electrons, 0.17, 0.15 × 2, 0.09, 0.07 of each spin.", "Band gap: U and V give 2.70 eV, the same U alone gives 2.46 eV, and plain PBEsol gives 0.57 eV.", "Moments within atomic spheres, with U and V, with the same U alone and with neither, in turn: Fe1 3.91, 3.98 and 3.51; Fe2 3.63, 3.72 and 3.29 μB.", "Within 0.3 eV of the k-mesh's band edges, the valence band is 82% O p and 15% Fe d, and the conduction band 63% Fe d, 28% Y d and 3% O p. Here d is counted on the 2+ ions' orbitals. So large a U sinks the filled d levels too far: the top came out mostly O p even in oxides whose real top is a 3d shell's, such as LiCoO₂, so this can't show whether the real top is d or p.", "The valence band's top has the majority spin, by 0.15 eV, and the conduction band's bottom has the minority spin, by 0.74 eV."]}, "run_times": {"this_calculation": ["PBEsol+U+V self-consistent Hubbard parameters by DFPT with ground states and bands (80 atoms, 2×2×2 k-mesh, 1×1×1 q-mesh, spin-polarised): 28 min on 60 vCPUs (AMD EPYC)."]}}